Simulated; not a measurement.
{"formula": "K2BaIrO5", "space_group": "Immm", "property": "relaxed structure and formation energy", "method": {"name": "r²SCAN", "program": "dft", "known_error": "On oxides and halides in our tests, it missed measured formation enthalpies by 0.07 eV per atom and volumes by 1% on average. Its competing phases and elements may have used any of our builds. Put on one zero, their energies agreed within 0.13 meV per atom in nine of ten, but about one magnetic run in fifty ended in another state."}, "notes": ["A learned potential took the relaxation's first steps, and DFT finished it. No distortion of lower symmetry was looked for, except any that an order of spins or orbitals brings, so the crystal may be unstable against one.", "The values with spin–orbit coupling rest on a further run, with no atom moved and the spins started along c. All the others leave it out.", "The hull is built from a list of measured and predicted phases of these elements, in the same method. Most of those were relaxed by a learned potential and then loosely by DFT, which in a few left the potential's cell as it was.", "In our tests the cohesive energies of 22 transition metals missed by 0.4 eV per atom on average, and a compound carries its elements' errors in proportion.", "A label such as O1 counts that element's sites, in the structure's order.", "The formation energy is relative to bcc K, bcc Ba, fcc Ir and O₂ molecules.", "Our list of phases has no other structure of this formula, so none was compared.", "Its gap is called direct or indirect in the zone of the magnetic cell, which is twice as large as the crystal's primitive cell and folds its bands.", "With spin–orbit coupling a gap in r²SCAN is usually too narrow, so it needn't be nearer the real one than the gap without.", "The magnetic orders were compared without spin–orbit coupling, which is strong on Ir, and can change which is lowest.", "r²SCAN can choose the wrong magnetic order, or give one to a crystal that really has none."], "caution": "Some of these results are doubtful; see the notes after them.", "structure": {"cell": {"a": 3.855, "b": 5.936, "c": 12.557}, "sites": [["K", "4i", 0, 0, 0.2807], ["Ba", "2b", 0, 0.5, 0.5], ["Ir", "2d", 0.5, 0, 0.5], ["O", "2c", 0.5, 0.5, 0], ["O", "8l", 0, 0.2673, 0.1076]], "relaxed_in": "r²SCAN", "before_relaxation": {"source": "a calculated one from the Alexandria database", "space_group": "Immm", "cell": {"a": 3.918, "b": 6.021, "c": 12.759}, "sites": [["K", "4i", 0, 0, 0.2814], ["Ba", "2b", 0, 0.5, 0.5], ["Ir", "2d", 0.5, 0, 0.5], ["O", "2c", 0.5, 0.5, 0], ["O", "8l", 0, 0.2669, 0.1075]]}}, "values": {"formation_energy_eV_per_atom": -1.698, "energy_above_hull_meV_per_atom": 0, "cohesive_energy_eV_per_atom": 4.48, "band_gap_eV": 0.67, "gap_is_direct": false, "least_direct_gap_eV": 0.77, "density_g_per_cm3": 5.64, "volume_Å3_per_atom": 15.96, "magnetic_order": "antiferromagnetic", "kind_of_order_is_decided_in_this_method": true, "net_moment_μB_per_formula_unit": 0.0, "formation_energy_with_spin_orbit_eV_per_atom": -1.708, "band_gap_with_spin_orbit_eV": 0.55, "dimensions_of_bonding": 3, "is_polar": false, "nearest_neighbours_Å": {"Ir–O": 1.93, "K–O": 2.69, "Ba–O": 2.84}, "neighbours": {"K": "7 O (2 at 2.69, 1 at 2.75 and 4 at 2.76 Å)", "Ba": "10 O (8 at 2.84 and 2 at 2.97 Å)", "Ir": "6 O at 1.93 Å [IrO₆ octahedron]", "O1": "2 Ir at 1.93 Å (180° apart), 2 K at 2.75 Å and 2 Ba at 2.97 Å", "O2": "1 Ir at 1.93 Å, 3 K (1 at 2.69 and 2 at 2.76 Å) and 2 Ba at 2.84 Å"}, "shortest_distances_of_other_pairs_Å": {"K–Ir": 3.36, "Ba–Ir": 3.54, "K–K": 3.62, "Ba–Ba": 3.85, "Ir–Ir": 3.85}, "lowest_mixture_of_other_formulas": [{"formula": "K3IrO4", "space_group": "I4/mmm", "share_of_atoms": 0.318, "formation_energy_eV_per_atom": -1.39, "structure_is_from": "Alexandria"}, {"formula": "Ba11Ir4O24", "space_group": "I4_1/a", "share_of_atoms": 0.309, "formation_energy_eV_per_atom": -2.172, "structure_is_by_analogy": true}, {"formula": "K3IrO5", "space_group": "C2/m", "share_of_atoms": 0.286, "formation_energy_eV_per_atom": -1.322, "structure_is_from": "our own calculations"}, {"formula": "KBa3IrO6", "space_group": "R-3c", "share_of_atoms": 0.087, "formation_energy_eV_per_atom": -2.2, "structure_is_by_analogy": true}], "energy_above_that_mixture_meV_per_atom": -15}, "notes_on_the_results": {"notes": ["Through its 10 O, Ba shares faces with 2 Ba and 4 Ir, and corners with 2 Ba. Through its 6 O, Ir shares faces with 4 Ba, and corners with 2 Ir (Ir–O–Ir 180°). That count leaves out K.", "The relaxed crystal is itself among the listed phases, one from Alexandria.", "Without a U, the gap in r²SCAN of a compound with moments on an open d shell can be several times too narrow."]}, "run_times": {"relaxation_and_ground_state": ["The learned potential PET-MAD, first guess at the structure, which DFT may not use (9 atoms): 7 s on 4 vCPUs (AMD EPYC).", "r²SCAN single point, 8 runs: from 9 s (9 atoms, 96 k-points, light settings) to 51 s (9 atoms, 384 k-points, spin-polarised) on 4 vCPUs (Intel Xeon), summing to 3.6 min.", "r²SCAN single point, 5 runs (spin-polarised): from 9 s (18 atoms, 64 k-points, light settings) to 56 s (36 atoms, 60 k-points, light settings) on 16 vCPUs (Intel Xeon), summing to 1.9 min.", "r²SCAN relaxation, 2 runs (spin-polarised): 14 s (18 atoms, 4×4×4 k-mesh, 5 steps) and 15 s (9 atoms, 135 k-points, 6 steps) on 16 vCPUs (Intel Xeon).", "r²SCAN single point with band energies, 4 runs (18 atoms, spin-polarised): from 17 s (135 k-points, bands at 35 k-points) to 55 s (135 k-points, bands at 152 k-points) on 16 vCPUs (Intel Xeon), summing to 1.9 min.", "r²SCAN+SOC single point with band energies, 2 runs (18 atoms, 48 k-points): 28 s (bands at 13 k-points) and 66 s (with a search for the band edges over many further k-points) on 16 vCPUs (Intel Xeon).", "Together these used 1.8 vCPU-hours."]}}